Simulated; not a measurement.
{"material": "amorphous Hf₀.₈Mg₀.₂O₁.₈ on GaN", "family": "amorphous insulators on GaN and silicon carbide", "design": {"channel": "GaN", "host": "Hf", "guest": "Mg", "share": 0.2, "nitrogen": 0}, "what": "one periodic stack of amorphous Hf₀.₈Mg₀.₂O₁.₈ and GaN(0001), with two interfaces", "formula": "Ga120Hf32Mg8H18N120O81", "method": "Quenched from the melt with the learned potential PET-MAD, and partly relaxed in r²SCAN with the channel's inner planes held. The barriers use this stack's line-up, HSE06 edges for the channel, and dielectric-dependent PBE0 edges for the vibrating glass. The channel is two mirrored halves, whose backs are capped with hydrogen and face each other across a gap.", "check_against_measurements": {"summary": "Barriers for holes were compared with 18 photoemission values from three groups, mostly of simple oxides on GaN. A change of insulator within one group's values was 0.63 eV off, against 1.03 eV for predicting no change, but among the metal oxides alone it was hardly better than predicting no change. Barriers for electrons failed the same check (1.6 eV off, no better than no change), and oxynitrides, the interface's own dipole and the other properties are unchecked.", "properties": {"barrier for holes": {"bar": "missed, with an error in a change of 0.63 eV, where 0.5 was allowed and predicting no change gives 1.03", "least_change_taken_as_resolved": "0.65 eV"}}, "failed": {"barrier for electrons": "an error in a change of 1.63 eV, against a bar of 0.50 and 1.60 for predicting no change"}}, "caveats": ["The hybrid's gaps of these glasses can miss those of real films by about 2 eV either way. Silica's is 9.9 eV against a measured 8.9 (Afanas'ev and Stesmans, 2000), and MgO's barriers on GaN are 2.3 eV for holes and 0.1 for electrons, against a measured 1.2 and 2.8 (Supardan and colleagues, 2019)."], "caution": "Some of these results are doubtful; see the notes after them.", "against_photoemission": "This very pair wasn't compared. In the check's HfO₂ on GaN, the barrier for holes is 0.31 eV above the median of 2 series of measurements (whose values span 1.3 eV). This design may miss by another amount.", "quench_ps": 13.8, "barriers_ev": {"electrons": 1.945, "holes": 1.089}, "r2scan_gap_at_one_k_point_ev": 2.324, "largest_force_left_ev_angstrom": 0.068, "structure_from_learned_potential": {"lattice_angstrom": [[9.567, 5.524, 0.0], [-9.567, 5.524, 0.0], [0.0, 0.0, 46.458]], "sites_fractional": [["Ga", 0.9959, 0.4987, 0.6045], ["Ga", 0.1655, 0.8352, 0.5969], ["Ga", 0.0038, 0.0069, 0.6046], ["Ga", 0.1668, 0.3366, 0.6032], ["Ga", 0.3347, 0.6665, 0.6033], ["Ga", 0.3313, 0.1707, 0.6065], ["Ga", 0.4976, 0.499, 0.6053], ["Ga", 0.6676, 0.8341, 0.6018], ["Ga", 0.5022, 0.0036, 0.6039], ["Ga", 0.6653, 0.3344, 0.6044], ["Ga", 0.8312, 0.6629, 0.604], ["Ga", 0.8309, 0.1661, 0.6034], ["N", 0.1655, 0.6663, 0.591], ["N", 0.3336, 0.003, 0.5909], ["N", 0.1679, 0.1707, 0.5899], ["N", 0.3339, 0.5016, 0.5896], ["N", 0.4992, 0.8353, 0.5896], ["N", 0.4989, 0.3334, 0.5906], ["N", 0.6654, 0.6643, 0.5903], ["N", 0.8348, 0.0017, 0.5896], ["N", 0.6655, 0.1689, 0.5897], ["N", 0.8322, 0.4994, 0.5898], ["N", 0.9975, 0.8335, 0.59], ["N", 0.9989, 0.335, 0.5899], ["Ga", 0.1663, 0.6646, 0.5476], ["Ga", 0.3355, 0.0029, 0.5478], ["Ga", 0.1673, 0.1674, 0.5483], ["Ga", 0.3339, 0.4997, 0.548], ["Ga", 0.5, 0.8337, 0.5478], ["Ga", 0.4999, 0.3335, 0.5488], ["Ga", 0.6659, 0.6654, 0.5482], ["Ga", 0.8339, 0.0008, 0.5479], ["Ga", 0.667, 0.1676, 0.548], ["Ga", 0.8328, 0.4994, 0.5481], ["Ga", 0.9977, 0.8334, 0.5474], ["Ga", 1.0, 0.3333, 0.5481], ["N", 0.0, 0.5, 0.5343], ["N", 0.1667, 0.8333, 0.5343], ["N", 0.0, 0.0, 0.5343], ["N", 0.1667, 0.3333, 0.5343], ["N", 0.3333, 0.6667, 0.5343], ["N", 0.3333, 0.1667, 0.5343], ["N", 0.5, 0.5, 0.5343], ["N", 0.6667, 0.8333, 0.5343], ["N", 0.5, 0.0, 0.5343], ["N", 0.6667, 0.3333, 0.5343], ["N", 0.8333, 0.6667, 0.5343], ["N", 0.8333, 0.1667, 0.5343], ["Ga", 0.0, 0.5, 0.4921], ["Ga", 0.1667, 0.8333, 0.4921], ["Ga", 0.0, 0.0, 0.4921], ["Ga", 0.1667, 0.3333, 0.4921], ["Ga", 0.3333, 0.6667, 0.4921], ["Ga", 0.3333, 0.1667, 0.4921], ["Ga", 0.5, 0.5, 0.4921], ["Ga", 0.6667, 0.8333, 0.4921], ["Ga", 0.5, 0.0, 0.4921], ["Ga", 0.6667, 0.3333, 0.4921], ["Ga", 0.8333, 0.6667, 0.4921], ["Ga", 0.8333, 0.1667, 0.4921], ["N", 0.1667, 0.6667, 0.4784], ["N", 0.3333, 1.0, 0.4784], ["N", 0.1667, 0.1667, 0.4784], ["N", 0.3333, 0.5, 0.4784], ["N", 0.5, 0.8333, 0.4784], ["N", 0.5, 0.3333, 0.4784], ["N", 0.6667, 0.6667, 0.4784], ["N", 0.8333, 1.0, 0.4784], ["N", 0.6667, 0.1667, 0.4784], ["N", 0.8333, 0.5, 0.4784], ["N", 0.0, 0.8333, 0.4784], ["N", 1.0, 0.3333, 0.4784], ["Ga", 0.1667, 0.6667, 0.4362], ["Ga", 0.3333, 1.0, 0.4362], ["Ga", 0.1667, 0.1667, 0.4362], ["Ga", 0.3333, 0.5, 0.4362], ["Ga", 0.5, 0.8333, 0.4362], ["Ga", 0.5, 0.3333, 0.4362], ["Ga", 0.6667, 0.6667, 0.4362], ["Ga", 0.8333, 1.0, 0.4362], ["Ga", 0.6667, 0.1667, 0.4362], ["Ga", 0.8333, 0.5, 0.4362], ["Ga", 0.0, 0.8333, 0.4362], ["Ga", 1.0, 0.3333, 0.4362], ["N", 0.0, 0.5, 0.4224], ["N", 0.1667, 0.8333, 0.4224], ["N", 0.0, 0.0, 0.4224], ["N", 0.1667, 0.3333, 0.4224], ["N", 0.3333, 0.6667, 0.4224], ["N", 0.3333, 0.1667, 0.4224], ["N", 0.5, 0.5, 0.4224], ["N", 0.6667, 0.8333, 0.4224], ["N", 0.5, 0.0, 0.4224], ["N", 0.6667, 0.3333, 0.4224], ["N", 0.8333, 0.6667, 0.4224], ["N", 0.8333, 0.1667, 0.4224], ["Ga", 0.0, 0.5, 0.3803], ["Ga", 0.1667, 0.8333, 0.3803], ["Ga", 0.0, 0.0, 0.3803], ["Ga", 0.1667, 0.3333, 0.3803], ["Ga", 0.3333, 0.6667, 0.3803], ["Ga", 0.3333, 0.1667, 0.3803], ["Ga", 0.5, 0.5, 0.3803], ["Ga", 0.6667, 0.8333, 0.3803], ["Ga", 0.5, 0.0, 0.3803], ["Ga", 0.6667, 0.3333, 0.3803], ["Ga", 0.8333, 0.6667, 0.3803], ["Ga", 0.8333, 0.1667, 0.3803], ["N", 0.1667, 0.6667, 0.3665], ["N", 0.3333, 1.0, 0.3665], ["N", 0.1667, 0.1667, 0.3665], ["N", 0.3333, 0.5, 0.3665], ["N", 0.5, 0.8333, 0.3665], ["N", 0.5, 0.3333, 0.3665], ["N", 0.6667, 0.6667, 0.3665], ["N", 0.8333, 1.0, 0.3665], ["N", 0.6667, 0.1667, 0.3665], ["N", 0.8333, 0.5, 0.3665], ["N", 0.0, 0.8333, 0.3665], ["N", 1.0, 0.3333, 0.3665], ["H", 0.3333, 1.0, 0.3446], ["H", 0.1667, 0.1667, 0.3446], ["H", 0.3333, 0.5, 0.3446], ["H", 0.5, 0.8333, 0.3446], ["H", 0.6667, 0.6667, 0.3446], ["H", 0.6667, 0.1667, 0.3446], ["H", 0.8333, 0.5, 0.3446], ["H", 0.0, 0.8333, 0.3446], ["H", 1.0, 0.3333, 0.3446], ["Ga", 0.9988, 0.5001, 0.0004], ["Ga", 0.1672, 0.8359, 0.0014], ["Ga", 0.9982, 0.0018, 0.0004], ["Ga", 0.1691, 0.3382, 0.0016], ["Ga", 0.3362, 0.6727, 0.999], ["Ga", 0.335, 0.1722, 0.9995], ["Ga", 0.5023, 0.5048, 0.9997], ["Ga", 0.6686, 0.8392, 0.0001], ["Ga", 0.4984, 0.0047, 0.0008], ["Ga", 0.6654, 0.3369, 0.9979], ["Ga", 0.8313, 0.6679, 0.0014], ["Ga", 0.8316, 0.1674, 0.0015], ["N", 0.1677, 0.6685, 0.0131], ["N", 0.332, 0.0046, 0.0141], ["N", 0.1676, 0.1693, 0.0132], ["N", 0.337, 0.5062, 0.0137], ["N", 0.5014, 0.8388, 0.0138], ["N", 0.5001, 0.3378, 0.0134], ["N", 0.6663, 0.6708, 0.0137], ["N", 0.8328, 0.0012, 0.0146], ["N", 0.6646, 0.1713, 0.0134], ["N", 0.8316, 0.5011, 0.0137], ["N", 0.9991, 0.8331, 0.0144], ["N", 0.001, 0.3352, 0.0149], ["Ga", 0.167, 0.6665, 0.0556], ["Ga", 0.3334, 0.0009, 0.0561], ["Ga", 0.167, 0.1668, 0.0557], ["Ga", 0.3343, 0.5013, 0.0557], ["Ga", 0.5002, 0.8338, 0.0557], ["Ga", 0.5005, 0.334, 0.0555], ["Ga", 0.6664, 0.6672, 0.0559], ["Ga", 0.8333, 0.9998, 0.0562], ["Ga", 0.6664, 0.1678, 0.0556], ["Ga", 0.8327, 0.4995, 0.0557], ["Ga", 0.9998, 0.8332, 0.0561], ["Ga", 0.0002, 0.3336, 0.0563], ["N", 0.0, 0.5, 0.0697], ["N", 0.1667, 0.8333, 0.0697], ["N", 0.0, 0.0, 0.0697], ["N", 0.1667, 0.3333, 0.0697], ["N", 0.3333, 0.6667, 0.0697], ["N", 0.3333, 0.1667, 0.0697], ["N", 0.5, 0.5, 0.0697], ["N", 0.6667, 0.8333, 0.0697], ["N", 0.5, 0.0, 0.0697], ["N", 0.6667, 0.3333, 0.0697], ["N", 0.8333, 0.6667, 0.0697], ["N", 0.8333, 0.1667, 0.0697], ["Ga", 0.0, 0.5, 0.1118], ["Ga", 0.1667, 0.8333, 0.1118], ["Ga", 0.0, 0.0, 0.1118], ["Ga", 0.1667, 0.3333, 0.1118], ["Ga", 0.3333, 0.6667, 0.1118], ["Ga", 0.3333, 0.1667, 0.1118], ["Ga", 0.5, 0.5, 0.1118], ["Ga", 0.6667, 0.8333, 0.1118], ["Ga", 0.5, 0.0, 0.1118], ["Ga", 0.6667, 0.3333, 0.1118], ["Ga", 0.8333, 0.6667, 0.1118], ["Ga", 0.8333, 0.1667, 0.1118], ["N", 0.1667, 0.6667, 0.1256], ["N", 0.3333, 1.0, 0.1256], ["N", 0.1667, 0.1667, 0.1256], ["N", 0.3333, 0.5, 0.1256], ["N", 0.5, 0.8333, 0.1256], ["N", 0.5, 0.3333, 0.1256], ["N", 0.6667, 0.6667, 0.1256], ["N", 0.8333, 1.0, 0.1256], ["N", 0.6667, 0.1667, 0.1256], ["N", 0.8333, 0.5, 0.1256], ["N", 0.0, 0.8333, 0.1256], ["N", 1.0, 0.3333, 0.1256], ["Ga", 0.1667, 0.6667, 0.1677], ["Ga", 0.3333, 1.0, 0.1677], ["Ga", 0.1667, 0.1667, 0.1677], ["Ga", 0.3333, 0.5, 0.1677], ["Ga", 0.5, 0.8333, 0.1677], ["Ga", 0.5, 0.3333, 0.1677], ["Ga", 0.6667, 0.6667, 0.1677], ["Ga", 0.8333, 1.0, 0.1677], ["Ga", 0.6667, 0.1667, 0.1677], ["Ga", 0.8333, 0.5, 0.1677], ["Ga", 0.0, 0.8333, 0.1677], ["Ga", 1.0, 0.3333, 0.1677], ["N", 0.0, 0.5, 0.1815], ["N", 0.1667, 0.8333, 0.1815], ["N", 0.0, 0.0, 0.1815], ["N", 0.1667, 0.3333, 0.1815], ["N", 0.3333, 0.6667, 0.1815], ["N", 0.3333, 0.1667, 0.1815], ["N", 0.5, 0.5, 0.1815], ["N", 0.6667, 0.8333, 0.1815], ["N", 0.5, 0.0, 0.1815], ["N", 0.6667, 0.3333, 0.1815], ["N", 0.8333, 0.6667, 0.1815], ["N", 0.8333, 0.1667, 0.1815], ["Ga", 0.0, 0.5, 0.2236], ["Ga", 0.1667, 0.8333, 0.2236], ["Ga", 0.0, 0.0, 0.2236], ["Ga", 0.1667, 0.3333, 0.2236], ["Ga", 0.3333, 0.6667, 0.2236], ["Ga", 0.3333, 0.1667, 0.2236], ["Ga", 0.5, 0.5, 0.2236], ["Ga", 0.6667, 0.8333, 0.2236], ["Ga", 0.5, 0.0, 0.2236], ["Ga", 0.6667, 0.3333, 0.2236], ["Ga", 0.8333, 0.6667, 0.2236], ["Ga", 0.8333, 0.1667, 0.2236], ["N", 0.1667, 0.6667, 0.2374], ["N", 0.3333, 1.0, 0.2374], ["N", 0.1667, 0.1667, 0.2374], ["N", 0.3333, 0.5, 0.2374], ["N", 0.5, 0.8333, 0.2374], ["N", 0.5, 0.3333, 0.2374], ["N", 0.6667, 0.6667, 0.2374], ["N", 0.8333, 1.0, 0.2374], ["N", 0.6667, 0.1667, 0.2374], ["N", 0.8333, 0.5, 0.2374], ["N", 0.0, 0.8333, 0.2374], ["N", 1.0, 0.3333, 0.2374], ["H", 0.3333, 1.0, 0.2594], ["H", 0.1667, 0.1667, 0.2594], ["H", 0.3333, 0.5, 0.2594], ["H", 0.5, 0.8333, 0.2594], ["H", 0.6667, 0.6667, 0.2594], ["H", 0.6667, 0.1667, 0.2594], ["H", 0.8333, 0.5, 0.2594], ["H", 0.0, 0.8333, 0.2594], ["H", 1.0, 0.3333, 0.2594], ["O", 0.6582, 0.8326, 0.9596], ["O", 0.1377, 0.9842, 0.912], ["O", 0.0536, 0.4362, 0.7469], ["Hf", 0.0299, 0.4847, 0.8281], ["Hf", 0.1387, 0.9569, 0.8375], ["Hf", 0.7881, 0.8212, 0.7771], ["O", 0.9713, 0.6548, 0.9128], ["O", 0.5838, 0.7441, 0.8018], ["Hf", 0.8391, 0.0021, 0.7162], ["O", 0.9777, 0.4908, 0.6443], ["O", 0.3759, 0.414, 0.8051], ["O", 0.6931, 0.5282, 0.8348], ["Hf", 0.8894, 0.2904, 0.772], ["Hf", 0.393, 0.586, 0.7908], ["O", 0.6791, 0.7292, 0.8629], ["O", 0.8747, 0.4456, 0.7987], ["O", 0.6637, 0.3401, 0.6444], ["Hf", 0.6953, 0.4574, 0.7973], ["O", 0.3732, 0.6355, 0.7508], ["O", 0.8437, 0.8291, 0.9118], ["O", 0.1799, 0.6386, 0.8597], ["O", 0.3647, 0.3785, 0.9131], ["O", 0.6764, 0.5245, 0.909], ["O", 0.8754, 0.8636, 0.6957], ["Hf", 0.6783, 0.8661, 0.8395], ["O", 0.376, 0.8405, 0.6963], ["O", 0.9649, 0.835, 0.8616], ["Hf", 0.9911, 0.314, 0.9418], ["Hf", 0.5161, 0.8379, 0.6628], ["Hf", 0.4967, 0.7993, 0.7271], ["O", 0.471, 0.4777, 0.6447], ["O", 0.1608, 0.3577, 0.6429], ["O", 0.5438, 0.4166, 0.7609], ["Mg", 0.8311, 0.4942, 0.9396], ["O", 0.177, 0.3635, 0.9617], ["O", 0.8404, 0.1667, 0.9629], ["Hf", 0.5032, 0.3393, 0.9301], ["Hf", 0.3335, 0.497, 0.6703], ["Hf", 0.9826, 0.3268, 0.666], ["O", 0.7104, 0.289, 0.7533], ["O", 0.504, 0.6895, 0.915], ["O", 0.9909, 0.9735, 0.9622], ["Hf", 0.5151, 0.866, 0.9353], ["Mg", 0.1098, 0.599, 0.7214], ["Hf", 0.6678, 0.685, 0.9332], ["O", 0.4971, 0.9716, 0.7427], ["O", 0.2435, 0.6071, 0.8094], ["O", 0.2111, 0.0592, 0.7989], ["O", 0.8212, 0.6663, 0.9602], ["O", 0.1805, 0.9931, 0.6986], ["O", 0.1527, 0.4755, 0.6943], ["O", 0.1691, 0.8521, 0.9608], ["O", 0.5205, 0.003, 0.6434], ["Mg", 0.491, 0.323, 0.6645], ["Mg", 0.1624, 0.1315, 0.6696], ["O", 0.3908, 0.9197, 0.7965], ["O", 0.6629, 0.187, 0.8614], ["Hf", 0.3574, 0.9956, 0.7147], ["O", 0.1259, 0.7884, 0.8154], ["O", 0.9837, 0.3515, 0.8609], ["O", 0.4783, 0.6737, 0.6923], ["O", 0.8297, 0.3352, 0.6884], ["Mg", 0.6607, 0.1742, 0.6662], ["Mg", 0.2118, 0.8931, 0.7795], ["O", 0.927, 0.1647, 0.7449], ["Hf", 0.0375, 0.5435, 0.8912], ["Mg", 0.9757, 0.1447, 0.8282], ["Hf", 0.3528, 0.2536, 0.7815], ["Hf", 0.8256, 0.5083, 0.6715], ["O", 0.6859, 0.8553, 0.7445], ["O", 0.3082, 0.9647, 0.8548], ["O", 0.8557, 0.9428, 0.8117], ["O", 0.5064, 0.1721, 0.6951], ["O", 0.3606, 0.1814, 0.959], ["O", 0.2307, 0.2836, 0.755], ["Hf", 0.8175, 0.1952, 0.8839], ["Mg", 0.8393, 0.835, 0.6557], ["O", 0.3533, 0.6696, 0.6428], ["O", 0.4718, 0.9905, 0.9609], ["O", 0.1027, 0.1084, 0.8538], ["O", 0.871, 0.3606, 0.9117], ["O", 0.8347, 0.04, 0.8613], ["Hf", 0.3189, 0.0073, 0.9353], ["O", 0.4598, 0.1628, 0.9071], ["O", 0.9154, 0.5435, 0.8575], ["O", 0.5314, 0.2463, 0.801], ["O", 0.1567, 0.4853, 0.9139], ["O", 0.9499, 0.9143, 0.7488], ["O", 0.6703, 0.8303, 0.6415], ["O", 0.8274, 0.1792, 0.6427], ["O", 0.7861, 0.6466, 0.7779], ["Hf", 0.3047, 0.7953, 0.8321], ["O", 0.5027, 0.881, 0.8502], ["O", 0.9691, 0.642, 0.702], ["O", 0.288, 0.3291, 0.6944], ["O", 0.6562, 0.3583, 0.9586], ["O", 0.6403, 0.0201, 0.9053], ["Hf", 0.5851, 0.3235, 0.7288], ["O", 0.3262, 0.1742, 0.6451], ["Hf", 0.5498, 0.0939, 0.7798], ["Hf", 0.3268, 0.512, 0.9335], ["Hf", 0.7977, 0.6348, 0.8694], ["O", 0.1771, 0.8216, 0.7401], ["O", 0.835, 0.6603, 0.6439], ["Hf", 0.988, 0.0154, 0.8893], ["O", 0.4064, 0.1421, 0.749], ["O", 0.977, 0.475, 0.9615], ["O", 0.0022, 0.1754, 0.6928], ["O", 0.7274, 0.1145, 0.7914], ["O", 0.6651, 0.9651, 0.6949], ["O", 0.5094, 0.5146, 0.9585], ["O", 0.0085, 0.9993, 0.6431], ["Hf", 0.0187, 0.8342, 0.7177], ["Hf", 0.9965, 0.8293, 0.9396], ["O", 0.0141, 0.3126, 0.806], ["Hf", 0.4946, 0.0347, 0.8786], ["Hf", 0.1259, 0.317, 0.7258], ["O", 0.9684, 0.1676, 0.909], ["O", 0.3663, 0.8833, 0.9104], ["O", 0.3597, 0.6858, 0.9594], ["O", 0.6506, 0.4554, 0.6953]]}, "structure_after_r2scan": {"lattice_angstrom": [[9.567, 5.524, 0.0], [-9.567, 5.524, 0.0], [0.0, 0.0, 46.458]], "sites_fractional": [["Ga", 0.9958, 0.4958, 0.6048], ["Ga", 0.1656, 0.8331, 0.5974], ["Ga", 0.0042, 0.0046, 0.6047], ["Ga", 0.1667, 0.3346, 0.6032], ["Ga", 0.3353, 0.6643, 0.6034], ["Ga", 0.3317, 0.1681, 0.6065], ["Ga", 0.4975, 0.4961, 0.6053], ["Ga", 0.6681, 0.8316, 0.602], ["Ga", 0.5024, 0.0006, 0.604], ["Ga", 0.6652, 0.3319, 0.6045], ["Ga", 0.8314, 0.6602, 0.6041], ["Ga", 0.8311, 0.1636, 0.6035], ["N", 0.1656, 0.6641, 0.5911], ["N", 0.3341, 0.0005, 0.5909], ["N", 0.1683, 0.1689, 0.59], ["N", 0.3341, 0.4994, 0.5896], ["N", 0.4999, 0.8329, 0.5897], ["N", 0.4991, 0.3313, 0.5905], ["N", 0.6656, 0.6618, 0.5903], ["N", 0.8352, 0.9997, 0.5897], ["N", 0.6656, 0.1665, 0.5899], ["N", 0.8325, 0.497, 0.5899], ["N", 0.9975, 0.8311, 0.59], ["N", 0.9986, 0.3327, 0.5899], ["Ga", 0.1663, 0.6644, 0.5478], ["Ga", 0.3355, 0.0026, 0.548], ["Ga", 0.1673, 0.1673, 0.5484], ["Ga", 0.3339, 0.4994, 0.5481], ["Ga", 0.5002, 0.8336, 0.548], ["Ga", 0.4999, 0.3334, 0.5488], ["Ga", 0.6658, 0.665, 0.5484], ["Ga", 0.834, 0.0006, 0.5481], ["Ga", 0.667, 0.1674, 0.5482], ["Ga", 0.8328, 0.4992, 0.5482], ["Ga", 0.9977, 0.8332, 0.5476], ["Ga", 0.9998, 0.333, 0.5482], ["N", 0.0, 0.5, 0.5343], ["N", 0.1667, 0.8333, 0.5343], ["N", 0.0, 0.0, 0.5343], ["N", 0.1667, 0.3333, 0.5343], ["N", 0.3333, 0.6667, 0.5343], ["N", 0.3333, 0.1667, 0.5343], ["N", 0.5, 0.5, 0.5343], ["N", 0.6667, 0.8333, 0.5343], ["N", 0.5, 0.0, 0.5343], ["N", 0.6667, 0.3333, 0.5343], ["N", 0.8333, 0.6667, 0.5343], ["N", 0.8333, 0.1667, 0.5343], ["Ga", 0.0, 0.5, 0.4921], ["Ga", 0.1667, 0.8333, 0.4921], ["Ga", 0.0, 0.0, 0.4921], ["Ga", 0.1667, 0.3333, 0.4921], ["Ga", 0.3333, 0.6667, 0.4921], ["Ga", 0.3333, 0.1667, 0.4921], ["Ga", 0.5, 0.5, 0.4921], ["Ga", 0.6667, 0.8333, 0.4921], ["Ga", 0.5, 0.0, 0.4921], ["Ga", 0.6667, 0.3333, 0.4921], ["Ga", 0.8333, 0.6667, 0.4921], ["Ga", 0.8333, 0.1667, 0.4921], ["N", 0.1667, 0.6667, 0.4784], ["N", 0.3333, 1.0, 0.4784], ["N", 0.1667, 0.1667, 0.4784], ["N", 0.3333, 0.5, 0.4784], ["N", 0.5, 0.8333, 0.4784], ["N", 0.5, 0.3333, 0.4784], ["N", 0.6667, 0.6667, 0.4784], ["N", 0.8333, 1.0, 0.4784], ["N", 0.6667, 0.1667, 0.4784], ["N", 0.8333, 0.5, 0.4784], ["N", 0.0, 0.8333, 0.4784], ["N", 1.0, 0.3333, 0.4784], ["Ga", 0.1667, 0.6667, 0.4362], ["Ga", 0.3333, 1.0, 0.4362], ["Ga", 0.1667, 0.1667, 0.4362], ["Ga", 0.3333, 0.5, 0.4362], ["Ga", 0.5, 0.8333, 0.4362], ["Ga", 0.5, 0.3333, 0.4362], ["Ga", 0.6667, 0.6667, 0.4362], ["Ga", 0.8333, 1.0, 0.4362], ["Ga", 0.6667, 0.1667, 0.4362], ["Ga", 0.8333, 0.5, 0.4362], ["Ga", 0.0, 0.8333, 0.4362], ["Ga", 1.0, 0.3333, 0.4362], ["N", 0.0, 0.5, 0.4224], ["N", 0.1667, 0.8333, 0.4224], ["N", 0.0, 0.0, 0.4224], ["N", 0.1667, 0.3333, 0.4224], ["N", 0.3333, 0.6667, 0.4224], ["N", 0.3333, 0.1667, 0.4224], ["N", 0.5, 0.5, 0.4224], ["N", 0.6667, 0.8333, 0.4224], ["N", 0.5, 0.0, 0.4224], ["N", 0.6667, 0.3333, 0.4224], ["N", 0.8333, 0.6667, 0.4224], ["N", 0.8333, 0.1667, 0.4224], ["Ga", 0.0, 0.5, 0.3803], ["Ga", 0.1667, 0.8333, 0.3803], ["Ga", 0.0, 0.0, 0.3803], ["Ga", 0.1667, 0.3333, 0.3803], ["Ga", 0.3333, 0.6667, 0.3803], ["Ga", 0.3333, 0.1667, 0.3803], ["Ga", 0.5, 0.5, 0.3803], ["Ga", 0.6667, 0.8333, 0.3803], ["Ga", 0.5, 0.0, 0.3803], ["Ga", 0.6667, 0.3333, 0.3803], ["Ga", 0.8333, 0.6667, 0.3803], ["Ga", 0.8333, 0.1667, 0.3803], ["N", 0.1667, 0.6667, 0.3665], ["N", 0.3333, 1.0, 0.3665], ["N", 0.1667, 0.1667, 0.3665], ["N", 0.3333, 0.5, 0.3665], ["N", 0.5, 0.8333, 0.3665], ["N", 0.5, 0.3333, 0.3665], ["N", 0.6667, 0.6667, 0.3665], ["N", 0.8333, 1.0, 0.3665], ["N", 0.6667, 0.1667, 0.3665], ["N", 0.8333, 0.5, 0.3665], ["N", 0.0, 0.8333, 0.3665], ["N", 1.0, 0.3333, 0.3665], ["H", 0.3333, 1.0, 0.3446], ["H", 0.1667, 0.1667, 0.3446], ["H", 0.3333, 0.5, 0.3446], ["H", 0.5, 0.8333, 0.3446], ["H", 0.6667, 0.6667, 0.3446], ["H", 0.6667, 0.1667, 0.3446], ["H", 0.8333, 0.5, 0.3446], ["H", 0.0, 0.8333, 0.3446], ["H", 1.0, 0.3333, 0.3446], ["Ga", 0.999, 0.4976, 0.0003], ["Ga", 0.1675, 0.8341, 0.0014], ["Ga", 0.9984, 0.999, 0.0002], ["Ga", 0.1695, 0.3365, 0.0016], ["Ga", 0.3368, 0.6708, 0.9989], ["Ga", 0.3357, 0.1702, 0.9993], ["Ga", 0.5025, 0.5027, 0.9996], ["Ga", 0.6693, 0.8373, 1.0], ["Ga", 0.4992, 0.0025, 0.0007], ["Ga", 0.6659, 0.3354, 0.998], ["Ga", 0.8321, 0.6663, 0.0013], ["Ga", 0.8329, 0.1658, 0.0016], ["N", 0.1682, 0.6666, 0.0131], ["N", 0.3328, 0.0029, 0.014], ["N", 0.1681, 0.1674, 0.0131], ["N", 0.3376, 0.5044, 0.0136], ["N", 0.5022, 0.837, 0.0138], ["N", 0.5005, 0.3361, 0.0134], ["N", 0.6668, 0.669, 0.0136], ["N", 0.8335, 0.9992, 0.0147], ["N", 0.6655, 0.1698, 0.0133], ["N", 0.8322, 0.4997, 0.0137], ["N", 0.9999, 0.8311, 0.0146], ["N", 0.0019, 0.3337, 0.015], ["Ga", 0.167, 0.6663, 0.0555], ["Ga", 0.3334, 0.0008, 0.0559], ["Ga", 0.167, 0.1665, 0.0555], ["Ga", 0.3344, 0.5011, 0.0557], ["Ga", 0.5004, 0.8337, 0.0557], ["Ga", 0.5004, 0.3338, 0.0554], ["Ga", 0.6665, 0.6671, 0.0558], ["Ga", 0.8332, 0.9996, 0.0561], ["Ga", 0.6664, 0.1676, 0.0555], ["Ga", 0.8329, 0.4995, 0.0556], ["Ga", 0.9998, 0.8329, 0.0561], ["Ga", 0.0003, 0.3335, 0.0563], ["N", 0.0, 0.5, 0.0697], ["N", 0.1667, 0.8333, 0.0697], ["N", 0.0, 0.0, 0.0697], ["N", 0.1667, 0.3333, 0.0697], ["N", 0.3333, 0.6667, 0.0697], ["N", 0.3333, 0.1667, 0.0697], ["N", 0.5, 0.5, 0.0697], ["N", 0.6667, 0.8333, 0.0697], ["N", 0.5, 0.0, 0.0697], ["N", 0.6667, 0.3333, 0.0697], ["N", 0.8333, 0.6667, 0.0697], ["N", 0.8333, 0.1667, 0.0697], ["Ga", 0.0, 0.5, 0.1118], ["Ga", 0.1667, 0.8333, 0.1118], ["Ga", 0.0, 0.0, 0.1118], ["Ga", 0.1667, 0.3333, 0.1118], ["Ga", 0.3333, 0.6667, 0.1118], ["Ga", 0.3333, 0.1667, 0.1118], ["Ga", 0.5, 0.5, 0.1118], ["Ga", 0.6667, 0.8333, 0.1118], ["Ga", 0.5, 0.0, 0.1118], ["Ga", 0.6667, 0.3333, 0.1118], ["Ga", 0.8333, 0.6667, 0.1118], ["Ga", 0.8333, 0.1667, 0.1118], ["N", 0.1667, 0.6667, 0.1256], ["N", 0.3333, 1.0, 0.1256], ["N", 0.1667, 0.1667, 0.1256], ["N", 0.3333, 0.5, 0.1256], ["N", 0.5, 0.8333, 0.1256], ["N", 0.5, 0.3333, 0.1256], ["N", 0.6667, 0.6667, 0.1256], ["N", 0.8333, 1.0, 0.1256], ["N", 0.6667, 0.1667, 0.1256], ["N", 0.8333, 0.5, 0.1256], ["N", 0.0, 0.8333, 0.1256], ["N", 1.0, 0.3333, 0.1256], ["Ga", 0.1667, 0.6667, 0.1677], ["Ga", 0.3333, 1.0, 0.1677], ["Ga", 0.1667, 0.1667, 0.1677], ["Ga", 0.3333, 0.5, 0.1677], ["Ga", 0.5, 0.8333, 0.1677], ["Ga", 0.5, 0.3333, 0.1677], ["Ga", 0.6667, 0.6667, 0.1677], ["Ga", 0.8333, 1.0, 0.1677], ["Ga", 0.6667, 0.1667, 0.1677], ["Ga", 0.8333, 0.5, 0.1677], ["Ga", 0.0, 0.8333, 0.1677], ["Ga", 1.0, 0.3333, 0.1677], ["N", 0.0, 0.5, 0.1815], ["N", 0.1667, 0.8333, 0.1815], ["N", 0.0, 0.0, 0.1815], ["N", 0.1667, 0.3333, 0.1815], ["N", 0.3333, 0.6667, 0.1815], ["N", 0.3333, 0.1667, 0.1815], ["N", 0.5, 0.5, 0.1815], ["N", 0.6667, 0.8333, 0.1815], ["N", 0.5, 0.0, 0.1815], ["N", 0.6667, 0.3333, 0.1815], ["N", 0.8333, 0.6667, 0.1815], ["N", 0.8333, 0.1667, 0.1815], ["Ga", 0.0, 0.5, 0.2236], ["Ga", 0.1667, 0.8333, 0.2236], ["Ga", 0.0, 0.0, 0.2236], ["Ga", 0.1667, 0.3333, 0.2236], ["Ga", 0.3333, 0.6667, 0.2236], ["Ga", 0.3333, 0.1667, 0.2236], ["Ga", 0.5, 0.5, 0.2236], ["Ga", 0.6667, 0.8333, 0.2236], ["Ga", 0.5, 0.0, 0.2236], ["Ga", 0.6667, 0.3333, 0.2236], ["Ga", 0.8333, 0.6667, 0.2236], ["Ga", 0.8333, 0.1667, 0.2236], ["N", 0.1667, 0.6667, 0.2374], ["N", 0.3333, 1.0, 0.2374], ["N", 0.1667, 0.1667, 0.2374], ["N", 0.3333, 0.5, 0.2374], ["N", 0.5, 0.8333, 0.2374], ["N", 0.5, 0.3333, 0.2374], ["N", 0.6667, 0.6667, 0.2374], ["N", 0.8333, 1.0, 0.2374], ["N", 0.6667, 0.1667, 0.2374], ["N", 0.8333, 0.5, 0.2374], ["N", 0.0, 0.8333, 0.2374], ["N", 1.0, 0.3333, 0.2374], ["H", 0.3333, 1.0, 0.2594], ["H", 0.1667, 0.1667, 0.2594], ["H", 0.3333, 0.5, 0.2594], ["H", 0.5, 0.8333, 0.2594], ["H", 0.6667, 0.6667, 0.2594], ["H", 0.6667, 0.1667, 0.2594], ["H", 0.8333, 0.5, 0.2594], ["H", 0.0, 0.8333, 0.2594], ["H", 1.0, 0.3333, 0.2594], ["O", 0.6595, 0.8283, 0.9596], ["O", 0.1387, 0.9785, 0.9122], ["O", 0.0546, 0.426, 0.7474], ["Hf", 0.0334, 0.4795, 0.8279], ["Hf", 0.1395, 0.9447, 0.8373], ["Hf", 0.7898, 0.8099, 0.7775], ["O", 0.9675, 0.6464, 0.9124], ["O", 0.5862, 0.7348, 0.8022], ["Hf", 0.8415, 0.9937, 0.7166], ["O", 0.9767, 0.4846, 0.6445], ["O", 0.3789, 0.4015, 0.8048], ["O", 0.69, 0.5134, 0.8361], ["Hf", 0.8897, 0.278, 0.7726], ["Hf", 0.397, 0.5749, 0.7913], ["O", 0.6835, 0.7244, 0.8628], ["O", 0.8745, 0.4341, 0.799], ["O", 0.6629, 0.3349, 0.6444], ["Hf", 0.6948, 0.4448, 0.7986], ["O", 0.3796, 0.6242, 0.7513], ["O", 0.8447, 0.8238, 0.9117], ["O", 0.1836, 0.6321, 0.8601], ["O", 0.3645, 0.3734, 0.9133], ["O", 0.6757, 0.5178, 0.9093], ["O", 0.8806, 0.8586, 0.6959], ["Hf", 0.6809, 0.8596, 0.8392], ["O", 0.3802, 0.8329, 0.6961], ["O", 0.9669, 0.8273, 0.8618], ["Hf", 0.9918, 0.3078, 0.9413], ["Hf", 0.518, 0.8327, 0.6632], ["Hf", 0.5001, 0.788, 0.7273], ["O", 0.4702, 0.4718, 0.6445], ["O", 0.1596, 0.3559, 0.6427], ["O", 0.5472, 0.4031, 0.761], ["Mg", 0.8305, 0.4866, 0.9393], ["O", 0.178, 0.36, 0.9618], ["O", 0.8442, 0.1615, 0.9632], ["Hf", 0.5032, 0.334, 0.9298], ["Hf", 0.3333, 0.4915, 0.6703], ["Hf", 0.9824, 0.3203, 0.6664], ["O", 0.7127, 0.2735, 0.7529], ["O", 0.5049, 0.6852, 0.9151], ["O", 0.99, 0.9644, 0.9624], ["Hf", 0.5169, 0.862, 0.935], ["Mg", 0.1066, 0.5883, 0.7217], ["Hf", 0.6686, 0.6804, 0.9331], ["O", 0.4972, 0.9581, 0.7429], ["O", 0.2496, 0.5976, 0.81], ["O", 0.2122, 0.0466, 0.7986], ["O", 0.8217, 0.6613, 0.9603], ["O", 0.1835, 0.9842, 0.6985], ["O", 0.1528, 0.4683, 0.6946], ["O", 0.1696, 0.8467, 0.9608], ["O", 0.5217, 0.997, 0.6435], ["Mg", 0.4898, 0.3173, 0.6651], ["Mg", 0.1645, 0.1222, 0.6698], ["O", 0.3927, 0.9086, 0.7967], ["O", 0.6644, 0.1822, 0.8615], ["Hf", 0.3597, 0.9858, 0.7148], ["O", 0.1268, 0.7741, 0.8159], ["O", 0.9854, 0.3506, 0.8616], ["O", 0.4804, 0.6658, 0.6921], ["O", 0.8293, 0.329, 0.6886], ["Mg", 0.6607, 0.1695, 0.666], ["Mg", 0.2122, 0.8788, 0.7798], ["O", 0.9324, 0.1546, 0.7457], ["Hf", 0.0375, 0.536, 0.8908], ["Mg", 0.9813, 0.1325, 0.8273], ["Hf", 0.3547, 0.2409, 0.7812], ["Hf", 0.8249, 0.5021, 0.6715], ["O", 0.6893, 0.8464, 0.7447], ["O", 0.3096, 0.9556, 0.8549], ["O", 0.8602, 0.9316, 0.8118], ["O", 0.5073, 0.162, 0.6949], ["O", 0.3613, 0.1766, 0.9591], ["O", 0.2344, 0.2715, 0.7541], ["Hf", 0.8195, 0.1888, 0.8833], ["Mg", 0.8409, 0.83, 0.656], ["O", 0.3553, 0.6658, 0.6428], ["O", 0.4733, 0.9856, 0.961], ["O", 0.1074, 0.099, 0.8536], ["O", 0.8705, 0.3526, 0.9118], ["O", 0.8387, 0.0352, 0.8606], ["Hf", 0.32, 0.0025, 0.9353], ["O", 0.4607, 0.1573, 0.9071], ["O", 0.9193, 0.5406, 0.857], ["O", 0.5321, 0.233, 0.8012], ["O", 0.1571, 0.4808, 0.9142], ["O", 0.9531, 0.8999, 0.7497], ["O", 0.6724, 0.826, 0.6415], ["O", 0.828, 0.1744, 0.6428], ["O", 0.7838, 0.6344, 0.7797], ["Hf", 0.3094, 0.7863, 0.8326], ["O", 0.5067, 0.8749, 0.8508], ["O", 0.9674, 0.633, 0.7023], ["O", 0.2894, 0.3221, 0.6936], ["O", 0.6561, 0.3542, 0.9588], ["O", 0.6432, 0.0165, 0.9054], ["Hf", 0.5889, 0.3121, 0.7289], ["O", 0.3273, 0.1685, 0.645], ["Hf", 0.5515, 0.0819, 0.7797], ["Hf", 0.3275, 0.5079, 0.9333], ["Hf", 0.7992, 0.6269, 0.8699], ["O", 0.1794, 0.8108, 0.74], ["O", 0.836, 0.6553, 0.644], ["Hf", 0.9904, 0.0094, 0.8889], ["O", 0.4101, 0.1311, 0.7489], ["O", 0.9754, 0.4679, 0.9616], ["O", 0.0023, 0.1689, 0.6929], ["O", 0.7282, 0.1009, 0.7918], ["O", 0.6689, 0.9566, 0.6953], ["O", 0.51, 0.5107, 0.9586], ["O", 0.0098, 0.9943, 0.6431], ["Hf", 0.0219, 0.8264, 0.7179], ["Hf", 0.9972, 0.8225, 0.9392], ["O", 0.015, 0.3033, 0.8067], ["Hf", 0.4966, 0.0297, 0.8785], ["Hf", 0.1273, 0.3084, 0.7262], ["O", 0.9689, 0.1607, 0.9089], ["O", 0.3681, 0.8789, 0.9106], ["O", 0.361, 0.6817, 0.9596], ["O", 0.6508, 0.4465, 0.6956]]}, "definitions": "The barrier for holes is the channel's valence edge less the insulator's, and that for electrons is the insulator's conduction edge less the channel's. By our own rule, the glass's valence edge passes over one filled level for every 20 anions, which in oxides usually puts it 0.2 to 0.7 eV under the highest, and with nitrogen can put it further. Its conduction edge passes over up to as many empty levels that are spread over fewer than ten atoms.", "notes_on_the_results": {"known_limit": "Against 12 measured cases on GaN and SiC, ten of this method's conduction edges were within about 0.8 eV, as often high as low. MgO's was about 3 eV too low, and that of an oxide of Al and Ti 1.5 eV too high. So a change in the barrier for electrons between insulators was no better than predicting none. "}, "run_times": ["r²SCAN and HSE06 on the channel's crystal (4 atoms): 11 s on 16 vCPUs (Intel Xeon).", "melt, quench and vibrations of the glass with PET-MAD, 6 runs (98 atoms): 1,162 to 2,651 s each on 4 vCPUs (AMD EPYC, Intel Xeon).", "r²SCAN relaxation of the glass in the DFT code, 6 runs (98 atoms): 187 to 298 s each on 16 vCPUs (AMD EPYC).", "levels of the glass in the DFT code, once with HSE06 and twice with dielectric-dependent PBE0, 6 runs (98 atoms): 358 to 426 s each on 16 vCPUs (AMD EPYC).", "melt and quench of the insulator on the channel with PET-MAD, 10 runs (289 atoms): 646 to 2,012 s each on 16 vCPUs (AMD EPYC, Intel Xeon).", "r²SCAN relaxation of the stack in the DFT code, 10 runs (379 atoms): 439 to 943 s each on 16 vCPUs (AMD EPYC, Intel Xeon)."]}